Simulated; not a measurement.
{"formula": "Cs2Ga3", "space_group": "I4/mmm", "property": "band gap", "method": {"name": "HSE06, without phonons or spin–orbit coupling, but for the values that name the coupling", "program": "dft", "known_error": "In our tests on 27 semiconductors to which it gave under 1 eV, HSE06 missed the measured gap by 0.2 eV on average."}, "notes": ["The change that spin–orbit coupling makes to the gap is from HSE06 made self-consistent with it.", "Coordinates of k are in the reciprocal axes of the conventional cell."], "structure": {"cell": {"a": 6.216, "c": 16.609}, "sites": [["Cs", "4d", 0, 0.5, 0.25], ["Cs", "4e", 0, 0, 0.389], ["Ga", "4e", 0, 0, 0.1226], ["Ga", "8i", 0.2926, 0, 0]], "relaxed_in": "r²SCAN", "starting_structure": "a calculated one, made by putting other elements into a structure from the Materials Project or the Crystallography Open Database and relaxing it with the learned potential PET-OMat"}, "values": {"band_gap_eV": 0.17, "gap_type": "indirect", "valence_top_at": "zone-boundary point k = (0.5, 0.5, 0)", "conduction_bottom_at": "Γ", "least_direct_gap_eV": 0.52, "least_direct_gap_at": "zone-boundary point k = (0.5, 0.5, 0)", "band_gap_with_spin_orbit_eV": 0.17, "least_direct_gap_with_spin_orbit_eV": 0.55}, "ground_state": {"method": "r²SCAN", "program": "dft", "energy_above_hull_meV_per_atom": 1, "band_gap_eV": 0.06, "magnetic_order": "none"}, "run_times": {"this_property": ["HSE06 single point with band energies, 6 runs (10 atoms): from 9 s (32 k-points, bands at 1 k-point) to 34 s (75 k-points, bands at 2 k-points) on 16 vCPUs, summing to 2.3 min.", "r²SCAN+SOC single point with band energies (10 atoms, 100 k-points, with a search for the band edges over many further k-points): 15 s on 16 vCPUs (Intel Xeon).", "HSE06+SOC single point (10 atoms, 32 k-points): 96 s on 16 vCPUs (Intel Xeon).", "HSE06+SOC single point with band energies (10 atoms, 32 k-points, bands at 4 k-points): 2.0 min on 32 vCPUs (Intel Xeon).", "Together these used 2.2 vCPU-hours."]}}